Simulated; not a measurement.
{"formula": "MnThSe3", "space_group": "Cmcm", "property": "electronic permittivity and Born charges", "method": {"name": "HSE06 perturbation theory, with the ions held, on the structure from r²SCAN, in its magnetic order and averaged over that order's domains", "program": "dft", "known_error": "In our tests of HSE06 on 15 magnetic insulators, beside four in which it gave no value or didn't finish, the electronic permittivity was typically 6% from the measured one, and no crystal's mean error was much over 10%, except in two compounds of Eu, whose values were 20 and 51% too high."}, "notes": ["The indices and the reflectance, at normal incidence, hold well below the gap and above the vibrations, and the polarisability is by Clausius and Mossotti's relation. A single permittivity is a mean over directions, and the single index and the reflectance follow from the mean electronic permittivity. The principal indices are listed lowest first, and the birefringence is their spread.", "Tensors have x along a and y in the plane of a and b, and a Born tensor is that of the atom at its site's listed position, with a row for each direction of the field. An element's sites are numbered in the structure's order.", "The structure's stability wasn't tested in HSE06.", "The values leave out spin–orbit coupling.", "The remaining notes are on the crystal's structure and ground state.", "A non-collinear magnetic order, of which none was calculated, may be lower.", "r²SCAN can choose the wrong magnetic order, or give one to a crystal that really has none."], "caution": "Some of these results are doubtful; see the notes after them.", "structure": {"cell": {"a": 4.056, "b": 12.742, "c": 9.34}, "sites": [["Mn", "4a", 0, 0, 0], ["Th", "4c", 0, 0.2502, 0.25], ["Se", "4c", 0, 0.9177, 0.25], ["Se", "8f", 0, 0.3566, 0.5586]], "relaxed_in": "r²SCAN", "starting_structure": "a measured one from the Crystallography Open Database"}, "values": {"electronic_permittivity": 8.57, "refractive_index": 2.93, "principal_refractive_indices": [2.85, 2.955, 2.975], "birefringence": 0.126, "reflectance_below_the_gap": 0.241, "electronic_polarisability_Å3_per_formula_unit": 20.6, "electronic_permittivity_tensor": [[8.85, 0, 0], [0, 8.12, 0], [0, 0, 8.73]], "born_charges_e": [{"site": "Mn", "mean": 2.8, "tensor": [[2.77, 0, 0], [0, 3.22, -0.53], [0, -0.14, 2.4]]}, {"site": "Th", "mean": 5.15, "tensor": [[6.05, 0, 0], [0, 4.07, 0], [0, 0, 5.33]]}, {"site": "Se1", "mean": -2.53, "tensor": [[-2.53, 0, 0], [0, -2.85, 0], [0, 0, -2.2]]}, {"site": "Se2", "mean": -2.71, "tensor": [[-3.15, 0, 0], [0, -2.22, 0.51], [0, 0.64, -2.77]]}]}, "ground_state": {"method": "r²SCAN", "program": "dft", "energy_above_hull_meV_per_atom": 6, "magnetic_order": "antiferromagnetic"}, "notes_on_the_results": {"notes": ["Those differ slightly, which adds to the error of any difference between the runs, and can by itself fail a check.", "The field's first k-mesh was too coarse, so HSE06's response is from a finer one.", "Where the gap without exact exchange is narrow or closed, as it is here, HSE06's electronic permittivity can be far off.", "The remaining notes are on the crystal's structure and ground state.", "Without a U, the gap in r²SCAN of a compound with moments on an open d shell can be several times too narrow."]}, "run_times": {"this_property": ["HSE06 single point (20 atoms, 20 k-points, spin-polarised): 69 s on 16 vCPUs (AMD EPYC 9R45).", "HSE06 DFPT permittivity and Born charges with their ground state (20 atoms, 20 k-points, spin-polarised): 68 min on 32 vCPUs (AMD EPYC).", "PBEsol+U single point, 2 runs (20 atoms, spin-polarised): 36 s (20 k-points) and 49 s (80 k-points) on 4 vCPUs.", "PBEsol+U single point with band energies (20 atoms, 80 k-points, bands at 103 k-points, spin-polarised): 5 s on one H100 GPU.", "PBEsol+U single point with band energies, 2 runs (20 atoms, 80 k-points, spin-polarised): 63 s (bands at 10 k-points) and 81 s (bands at 31 k-points) on 4 vCPUs (AMD EPYC 9R45).", "HSE06 DFPT permittivity and Born charges with their ground state (20 atoms, 72 k-points, further k-points of its own for the field's response, spin-polarised): 90 min on 32 vCPUs (AMD EPYC).", "Together these used 85 vCPU-hours and 5 s of an H100."]}}